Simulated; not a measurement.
{"formula": "Ca9Sn5", "space_group": "R-3", "property": "Mössbauer parameters", "of": {"nucleus": "119Sn"}, "method": {"name": "r²SCAN", "program": "dft", "known_error": "In our tests its isomer shifts missed 27 measured ones by 0.12 mm/s on average, and its splittings were typically a quarter off, and too large for tin(II)."}, "notes": ["The parameters are for atoms at rest. Velocities are for the γ ray of 23.87 keV. The splitting has the sign of eQVzz, for the excited level's tabulated quadrupole moment Q of −132 mb (Stone, IAEA, INDC(NDS)-0833, 2021). A site's number counts its element's sites in the structure's order.", "The isomer shift is against CaSnO₃ or SnO₂, from the density at the nucleus by a straight line that is fitted to the measured shifts of 27 sites. How well it ranks similar crystals hasn't been tested.", "Spin–orbit coupling is left out, which can move the gradients at and beside Sn. In our tests it moved some heavy elements' by next to nothing, and Bi's in Bi₂Se₃ by over half."], "caution": "The crystal's structure or ground state is in some doubt; see the notes after the results.", "structure": {"cell": {"a": 14.704, "c": 14.398}, "sites": [["Ca", "18f", 0.062, 0.204, 0.2541], ["Ca", "18f", 0.0738, 0.2356, 0.9241], ["Ca", "18f", 0.0759, 0.2387, 0.5702], ["Sn", "6c", 0, 0, 0.1072], ["Sn", "6c", 0, 0, 0.3947], ["Sn", "18f", 0.0037, 0.328, 0.748]], "relaxed_in": "r²SCAN", "starting_structure": "a guess, made by putting other elements into another crystal's structure, and relaxing or resizing it with learned potentials"}, "values": {"sites": {"Sn1": {"isomer_shift_mm_per_s": 1.97, "quadrupole_splitting_mm_per_s": -2.22, "Vzz_1e21_V_per_m2": 26.8, "asymmetry": 0, "Vzz_axis": "along c (towards a neighbouring Sn)"}, "Sn2": {"isomer_shift_mm_per_s": 1.94, "quadrupole_splitting_mm_per_s": -2.06, "Vzz_1e21_V_per_m2": 24.8, "asymmetry": 0, "Vzz_axis": "along c (towards a neighbouring Sn)"}, "Sn3": {"isomer_shift_mm_per_s": 1.78, "quadrupole_splitting_mm_per_s": 0.62, "Vzz_1e21_V_per_m2": -7.26, "asymmetry": 0.47, "Vzz_axis": "at 27° to its shortest bond (to Ca)"}}, "mean_isomer_shift_mm_per_s": 1.85}, "ground_state": {"method": "r²SCAN", "program": "dft", "energy_above_hull_meV_per_atom": 14, "magnetic_order": "none"}, "notes_on_the_results": {"notes": ["By Löwdin's projections, Sn1's valence shell holds 1.47 s and 3.46 p electrons, of which the p orbital along the axis of Vzz holds 0.86 electrons, and the two across it 1.30 each on average; Sn2's valence shell holds 1.46 s and 3.48 p electrons, of which the p orbital along the axis of Vzz holds 0.88 electrons, and the two across it 1.30 each on average; Sn3's valence shell holds 1.45 s and 3.78 p electrons, of which the p orbital along the axis of Vzz holds 1.29 electrons, and the two across it 1.25 each on average. These counts move charge from anions to cations, so they compare only between sites with like neighbours, and to about 0.03 electron. In our tests such counts followed large changes of a gradient, but not always those of about 10%. In a few test crystals an s electron was worth about +3.6 mm/s of shift, and a p electron −0.4.", "The remaining notes are on the crystal's structure and ground state.", "The ground state's band edges weren't searched for again with spin–orbit coupling, so its gap with that may be too wide.", "In r²SCAN, a gap as narrow as this crystal's is often half the real one, or less."]}, "run_times": {"this_property": ["r²SCAN single point with electric field gradients (28 atoms, 54 k-points): 36 s on 16 vCPUs (Intel Xeon).", "r²SCAN single point (28 atoms, 54 k-points): 31 s on 16 vCPUs (Intel Xeon).", "Together these used 18 vCPU-minutes."]}}